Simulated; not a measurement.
{"fragment": "Rh(cyclo[CCHCHCHCH])(cod)", "formula": "RhC13H16", "abbreviations": {"cod": "1,5-cyclooctadiene, C8H12"}, "face": "Rh(100)", "about": "Part of a network of reactions for the thermal atomic layer deposition of Rh on itself. The slab was cut from the crystal at rev-vdW-DF2's lattice (a = 3.811 Å), and is 7.6 Å thick, with its lowest 60% of atoms held. In rev-vdW-DF2 its surface energy is 14% above that of the lowest face that was tried, (111). In rev-vdW-DF2's tests of this slab with Cl, CO and an adatom, a finer k-mesh than the energies' moved an energy of adsorption by up to 0.01 eV (0.6%), a wider cell (where the site was the same) by 0.007 eV (0.4%), and more held layers by 0.02 eV (1.1%), where the percentages are of those energies' mean size.", "method": "Plane-wave PAW DFT. rev-vdW-DF2 made the structures and vibrations, from starts that learned potentials proposed, and r²SCAN+rVV10, optB88-vdW and RPBE are single points on those structures. optB88-vdW is close kin to rev-vdW-DF2, so their agreement shows little, and RPBE has no dispersion, so it binds large fragments too weakly. A star marks what is adsorbed. Each fragment is alone in its cell on a clean face, where a film that grows is crowded and rough. Energies are electronic, with no zero-point energy unless they say so. The slab is Rh125, with its lowest 75 atoms held, in a cell of 1.82 nm² by 27.5 Å, with a dipole correction. Its k-mesh is 2×2 shifted for structures and 3×3 shifted for energies, which are extrapolated from a Gaussian smearing of 0.2 eV. Each energy had a search for lower electronic states. rev-vdW-DF2's also tested for a magnet, and the other methods have spin only where it found one. Free molecules and solids were relaxed in rev-vdW-DF2 too, in cells and meshes of their own, and each method has one cutoff for them and the slab. Atoms count as bonded within 1.22 times the sum of their covalent radii plus 0.1 Å, and hollows of different stacking aren't told apart. Wavenumbers are with the slab held still, so by the reduced mass the stretch of a bond to one of its atoms is too low, by up to about half where that atom is much the lighter.", "search": "The learned potential PET-MAD relaxed 112 starts, which were made by docking it at random sites. It then tried 96 changes to the lowest. Another learned potential relaxed 144 more starts. DFT relaxed 4 of the proposed structures.", "known_errors": ["Against 9 binding energies of H, O and small molecules on Ru, Rh and Ir, derived from measurements, the mean absolute error was 0.33 eV (29% of the mean size) in rev-vdW-DF2, 0.49 (43%) in r²SCAN+rVV10, 0.33 (29%) in optB88-vdW and 0.29 (25%) in RPBE. In rev-vdW-DF2, all of them were too strong. RPBE's error is mostly that of NH₃ and two alkanes, which it binds too weakly or not at all. In rev-vdW-DF2, 7 differences between them of over 0.2 eV (0.61 on average) were 25% off, and 100% had the right sign. So rev-vdW-DF2 missed our pass mark (0.2 eV and 25%, with differences under 50% off and 85% right in sign). Trends between faces are barely tested. No measured case had a halogen, a precursor or a large ligand, or was on Mo or a compound.", "In all 26 whole reactions that were checked against tabulated enthalpies (of metal halides, carbonyls and RuO₄), all four methods put the way from the gaseous precursor to the film too far uphill, by a mean 1.6 to 1.9 eV a molecule (47% to 57% of the mean size). Their spread doesn't show this error, and how it's shared among the steps is unknown.", "A random 75 early fragments were searched again, about three times as hard and from another seed. In rev-vdW-DF2 that found a state over 0.1 eV lower (3% of a mean formation energy) in 6 of them, by at most 0.8 eV. The larger ones among them had had about 50 to 65 starts on PET-MAD, where later ones have 112."], "first_starts_that_became_something_else_on_PET-MAD": {"Rh(cyclo[CCCHCHCH])(cod)* + H*": 9, "RhH(cyclo[CCH2CH2CHCHCH2CH2CH])(cyclo[CCHCHCHCH])*": 3, "Rh(cod)* + cyclo[CCHCHCHCH]*": 3, "Rh(cyclo[CCHCCHCH])(cod)* + H*": 2, "others": 7}, "formation_energy_eV": {"reaction": "Rh(solid) + 13 CH4(g) → Rh(cyclo[CCHCHCHCH])(cod)* + 18 H2(g)", "rev-vdW-DF2": 10.21, "r²SCAN+rVV10": 11.33, "optB88-vdW": 10.29, "RPBE": 14.87, "range": "4.66 eV, 40% of their mean size (1.12 eV without RPBE)", "signs": "agree"}, "in_rev-vdW-DF2": {"bonded": "Rh to 4 Rh; C to 1 Rh (×5); H to 1 Rh; C to 2 Rh", "bonds_to_the_slab_Å": {"Rh1–Rh(s)": [2.62, 2.76, 2.82, 2.9], "C14–Rh(s)": [2.28], "H15–Rh(s)": [1.94], "C22–Rh(s)": [2.04], "C23–Rh(s)": [2.15], "C25–Rh(s)": [2.4, 2.52], "C27–Rh(s)": [2.3], "C29–Rh(s)": [2.15]}, "own_bonds_Å": {"Rh1–C2": 2.18, "Rh1–C4": 2.21, "C2–C4": 1.41, "C4–C6": 1.52, "C6–C9": 1.53, "Rh1–C12": 2.15, "C9–C12": 1.51, "Rh1–C14": 2.33, "C12–C14": 1.43, "C14–H15": 1.17, "C14–C16": 1.52, "C2–C19": 1.51, "C16–C19": 1.54, "Rh1–C22": 2.08, "C22–C23": 1.49, "C23–C25": 1.46, "C25–C27": 1.44, "C22–C29": 1.49, "C27–C29": 1.47}, "bader_charge_e": -0.12, "bader_charges_e": {"Rh1": 0.33, "C2": -0.08, "C4": -0.08, "C6": 0.06, "C9": 0.06, "C12": -0.08, "C14": -0.19, "C16": 0.05, "C19": 0.04, "C22": -0.21, "C23": -0.1, "C25": -0.11, "C27": -0.1, "C29": -0.11}, "work_function_eV": {"clean": 5.37, "with_it": 4.3}, "d_band_centre_of_the_bonded_atoms_when_clean_eV": -1.69, "largest_move_of_a_slab_atom_Å": 0.15, "wavenumbers_cm-1": "49 58 64 76 102 109 117 167 193 201 224 231 251 268 290 305 336 340 408 430 441 469 528 565 626 648 665 722 740 751 753 761 774 800 804 809 845 850 852 864 927 937 949 957 966 978 980 1017 1020 1060 1061 1078 1092 1142 1161 1184 1204 1207 1217 1234 1274 1284 1292 1294 1317 1318 1319 1353 1387 1397 1419 1423 1455 1458 2174 2815 2886 2892 2903 2936 2939 2958 2962 2989 2992 3021 3043 3057 3094 3112", "poses_and_their_eV_above_it_on_the_structures_mesh": [["Rh to 4 Rh; C to 1 Rh (×5); H to 1 Rh; C to 2 Rh", 0.0], ["Rh to 4 Rh; C to 1 Rh (×6); H to 1 Rh", 0.0], ["Rh to 4 Rh; C to 1 Rh (×4); C to 2 Rh", 0.02], ["Rh to 4 Rh; C to 2 Rh (×3); C to 1 Rh (×2)", 0.14]], "structure_Å": "Rh1 0.00 0.00 2.00; C2 1.06 1.44 3.24; H3 2.08 1.48 2.85; C4 0.71 0.34 4.06; H5 1.49 -0.39 4.26; C6 -0.42 0.38 5.06; H7 -0.55 1.41 5.45; H8 -0.16 -0.24 5.93; C9 -1.73 -0.13 4.45; H10 -1.77 -1.23 4.52; H11 -2.61 0.24 5.02; C12 -1.90 0.23 2.99; H13 -2.63 -0.41 2.46; C14 -1.72 1.52 2.42; H15 -2.63 1.78 1.73; C16 -1.19 2.71 3.19; H17 -1.55 3.64 2.70; H18 -1.63 2.71 4.20; C19 0.35 2.78 3.25; H20 0.71 3.34 2.37; H21 0.67 3.36 4.14; C22 1.50 -1.45 1.90; C23 1.23 -2.91 2.02; H24 0.31 -3.29 2.48; C25 2.50 -3.60 2.14; H26 2.61 -4.60 2.56; C27 3.57 -2.63 2.12; H28 4.54 -2.80 2.57; C29 2.97 -1.29 2.00; H30 3.43 -0.42 2.49; Rh(s) -1.57 -1.10 0.01; Rh(s) -1.53 1.61 0.15; Rh(s) 1.14 -1.11 -0.08; Rh(s) 1.15 1.64 0.01; Rh(s) 1.09 -3.78 0.06; Rh(s) 3.81 -3.77 0.13; Rh(s) 3.81 -1.06 0.04"}, "notes_on_the_results": {"doubts": ["It has a ring that lies on the slab, and holds its Rh by only one carbon, so it's well on the way to splitting."]}, "run_times": ["a search for a fragment's poses with the learned potential PET-MAD (155 atoms): 1,895 s on 16 vCPUs (Intel Xeon).", "relaxations with a learned potential, and not DFT (155 atoms): 52 s on one shared H100.", "rev-vdW-DF2 relaxation of a slab, 5 runs (125 to 155 atoms): 209 to 2,128 s each on 16 vCPUs (AMD EPYC, Intel Xeon).", "a run of the DFT code that needed more memory, 3 runs (125 to 155 atoms): 253 to 1,071 s each on 16 vCPUs (AMD EPYC, Intel Xeon).", "rev-vdW-DF2 single point on a slab, with a search for lower electronic states, 3 runs (125 to 155 atoms): 957 to 1,083 s each on 32 vCPUs (AMD EPYC, Intel Xeon).", "r²SCAN+rVV10 single point on a slab, with a search for lower electronic states, 2 runs (125 to 155 atoms): 551 to 660 s each on 16 vCPUs (AMD EPYC, Intel Xeon).", "optB88-vdW single point on a slab, with a search for lower electronic states, 2 runs (125 to 155 atoms): 224 to 379 s each on 16 vCPUs (AMD EPYC, Intel Xeon).", "RPBE single point on a slab, with a search for lower electronic states, 2 runs (125 to 155 atoms): 101 to 209 s each on 16 vCPUs (AMD EPYC, Intel Xeon).", "rev-vdW-DF2 single point on a slab, with a search for lower electronic states (125 atoms): 273 s on 16 vCPUs (Intel Xeon).", "rev-vdW-DF2 force constants of an adsorbate by finite differences in the DFT code, 5 runs (155 atoms): 1,921 to 3,627 s each on 16 vCPUs (AMD EPYC, Intel Xeon)."]}